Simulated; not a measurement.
{"formula": "Zr3SiO8", "space_group": "I-42m", "property": "doping limits", "method": {"name": "r²SCAN supercells of the charged native defects, at one k-point, corrected for their size, and set against HSE06's band edges", "program": "VASP 6.6.1, with our DFT code for the band edges and the permittivity, and pydefect 0.10.1 for the correction", "known_error": "Where two crystals' limits differed by 0.75 eV or more, the one with the lower value had reached the higher measured carrier density in 26 of 26 p-type pairs, mostly against three oxides, and 36 of 47 n-type ones, and in wide gaps the limits can be too hopeful by 0.7 eV or more."}, "notes": ["The limits are from vacancies of Zr, Si and O; the vacancy of a whole SiO₄ ion; interstitial Zr, Si and O; the antisites O on Zr, O on Si, Zr on O and Si on O. Net charges are in brackets, with any spin. With its electrons paired, each is taken at its usual charges, or, if it has none, at growing charges of both signs, up to one that is too great for it, and beyond 4 only as far as its ions' full charges lead. Unpaired electrons are tried where one of those states has a level for them. A listed state needn't be the defect's stable one anywhere in the gap, and at a high charge may include carriers that the host traps beside it. No molecular ion was calculated as an interstitial. The supercell has 96 atoms, and its images lie 9.9 Å apart. There, at one mean-value k-point, away from Γ, VASP relaxed 114 defect structures with PBEsol, and then, with r²SCAN, each defect's best at each charge that it held. A relaxation stops, often at its first step in the second functional, once it is predicted to gain under 4 meV more in the first or 8 meV in the second, and that gain is counted. One that runs out of steps may have up to 50 meV left. The size correction (after Kumagai and Oba) uses a static permittivity of 16 to 24 by axis.", "A limit is the Fermi level at which the first of these native defects costs nothing, and says nothing of whether a dopant dissolves or is shallow.", "The remaining notes are on the crystal's structure and ground state.", "The gap in r²SCAN is typically 20 to 30% too narrow, by our tests."], "caution": "Some of these results are doubtful; see the notes after them.", "values": {"host_band_gap_eV": 5.66, "p_type_limit_above_valence_band_eV": 1.58, "n_type_limit_below_conduction_band_eV": 0.4, "growth_for_these_limits": "the best for each doping", "are_only_lower_bounds": true}, "structure": {"cell": {"a": 4.966, "c": 10.455}, "sites": [["Zr", "2a", 0, 0, 0], ["Zr", "4d", 0, 0.5, 0.25], ["Si", "2b", 0, 0, 0.5], ["O", "8i", 0.1893, 0.1893, 0.1613], ["O", "8i", 0.201, 0.201, 0.4161]], "relaxed_in": "r²SCAN", "starting_structure": "a calculated one from the Open Quantum Materials Database"}, "ground_state": {"method": "r²SCAN", "program": "our DFT code", "energy_above_hull_meV_per_atom": 47, "magnetic_order": "none"}, "notes_on_the_results": {"notes": ["Aligned by the mean electrostatic potential, HSE06's valence-band top lies 0.76 eV below r²SCAN's, and its conduction-band bottom 0.37 eV above r²SCAN's, whose gap is 4.53 eV with the supercell's settings. HSE06 can make a gap this wide too narrow, and both limits too hopeful. In our tests the limits were up to 0.7 eV too hopeful in main-group oxides and nitrides, and the gaps fell shortest in salts, while those of titanates and a tantalate were about right. The chemical potentials are bounded by the crystal's competing phases, calculated in our DFT code with r²SCAN at 0 K, and by O₂ at 1000 K and 1 bar, with free energies from CODATA and the NIST-JANAF tables. Any lower form of its own formula is ignored. These energies put the crystal 47 meV per atom above its competing phases of other formulas, so it is taken as level with them, which narrows the chemical potentials' range or fixes them.", "p-type limit: 1.58 eV, counted from the valence-band top into the gap. With the Fermi level there, the SiO₄ vacancy (4+) costs nothing. This is with chemical potentials, counted from the elements at 0 K, of −9.03 eV for Zr, −7.11 eV for Si and −1.10 eV for O, in equilibrium with O₂ gas at 1000 K and 1 bar, solid ZrO₂ from the Materials Project and solid ZrSiO₄ from the Materials Project.", "In that growth, with the Fermi level at the valence-band top, the formation energies, in the order in which the donors would pin it, are −6.33 eV for the SiO₄ vacancy (4+), −2.82 eV for the O vacancy (2+), −5.87 eV for the SiO₄ vacancy (5+, spin 1/2), −3.96 eV for interstitial Si (4+), −5.81 eV for Si on O (6+), −4.23 eV for Zr on O (6+), −1.68 eV for the SiO₄ vacancy (3+, spin 1/2), −2.55 eV for Si on O (5+, spin 1/2), −1.80 eV for interstitial Zr (4+), −1.72 eV for Zr on O (5+, spin 1/2), 0.53 eV for Si on O (4+), 1.04 eV for interstitial Si (3+, spin 1/2), 2.63 eV for Zr on O (4+, spin 1), 2.05 eV for interstitial Zr (3+, spin 1/2), 1.56 eV for the O vacancy (+, spin 1/2), 4.76 eV for O on Si (3+, spin 1/2), 5.20 eV for Si on O (3+, spin 1/2), 5.20 eV for Zr on O (3+, spin 1/2), 4.71 eV for O on Si (2+), 7.36 eV for Si on O (2+), 7.49 eV for O on Zr (2+, spin 1), 8.21 eV for Zr on O (2+), 5.89 eV for O on Si (+, spin 1/2), 8.32 eV for O on Zr (+, spin 1/2), 11.91 eV for Si on O (+, spin 1/2) and 12.66 eV for Zr on O (+, spin 1/2). Where a defect costs more at a greater charge, by these energies it never takes that charge with the Fermi level in the gap. Around the SiO₄ vacancy (4+), its 12 nearest Zr (at first 3.51 to 3.61 Å away) move about 0.05 Å outwards, counted from where the ion's middle was.", "n-type limit: 0.40 eV, counted from the conduction-band bottom into the gap. With the Fermi level there, the Zr vacancy (4−) costs nothing. This is with chemical potentials, counted from the elements at 0 K, of −1.94 eV for Zr, −0.02 eV for Si and −4.64 eV for O, in equilibrium with solid ZrO₂ from the Materials Project, solid ZrSiO₄ from the Materials Project and solid ZrSi from the Materials Project.", "In that growth, with the Fermi level at the conduction-band bottom, the formation energies, in the order in which the acceptors would pin it, are −1.61 eV for the Zr vacancy (4−), −1.38 eV for the Si vacancy (4−), −0.11 eV for O on Zr (6−), 0.02 eV for interstitial O (3−, spin 1/2), 0.19 eV for O on Si (6−), 0.41 eV for interstitial O (2−), 1.74 eV for Si on O (5−, spin 1/2), 1.68 eV for Si on O (4−), 2.83 eV for O on Zr (5−, spin 1/2), 3.10 eV for O on Si (5−, spin 1/2), 2.10 eV for Si on O (3−, spin 1/2), 2.38 eV for the Zr vacancy (3−, spin 1/2), 2.71 eV for the Si vacancy (3−, spin 1/2), 4.69 eV for O on Si (4−), 4.98 eV for O on Zr (4−), 6.22 eV for Zr on O (4−, spin 1), 3.18 eV for Si on O (2−), 6.02 eV for Zr on O (3−, spin 1/2), 7.74 eV for O on Si (3−, spin 1/2), 7.84 eV for O on Zr (3−, spin 1/2), 6.74 eV for Zr on O (2−), 4.26 eV for Si on O (−, spin 1/2), 4.34 eV for interstitial O (−, spin 1/2), 10.51 eV for O on Si (2−), 11.03 eV for O on Zr (2−), 6.57 eV for Zr on O (−, spin 1/2), 13.99 eV for O on Si (−, spin 1/2) and 14.77 eV for O on Zr (−, spin 1/2). Where a defect costs more at a greater charge, by these energies it never takes that charge with the Fermi level in the gap. Around the Zr vacancy (4−), its 4 nearest O (at first 2.03 Å away) move about 0.05 Å outwards.", "The O vacancy (3+), O on Zr (4+), O on Zr (3+) and O on Si (4+) are left out, since each doesn't hold that charge here, and takes electrons from the valence band or from distant atoms. Zr on O (5−) is left out, since it doesn't hold that charge here, and gives electrons to the conduction band or to distant atoms. Whether a defect holds a charge was tested only in PBEsol or r²SCAN, so a state that is left out might be held with the Fermi level between r²SCAN's band edge and HSE06's. A hole or an electron in a wide orbital that is made of a band's own states is taken to move with that band's edge from r²SCAN to HSE06. The formation energies above include that change, which is 0.76 eV for the SiO₄ vacancy (5+, spin 1/2), 0.37 eV for interstitial Si (3+, spin 1/2), 0.76 eV for O on Si (3+, spin 1/2), 0.74 eV for Zr on O (2−), 0.74 eV for Zr on O (4−, spin 1), 0.37 eV for Zr on O (−, spin 1/2) and 0.37 eV for Zr on O (3−, spin 1/2).", "A self-trapped electron in the perfect crystal, which isn't counted here, costs nothing with the Fermi level 0.57 eV below the conduction-band bottom, so by this method it pins the Fermi level there first."]}, "run_times": {"this_property": ["Our DFT code, r²SCAN single point (12 atoms, 75 k-points): 5 s on 4 vCPUs (Intel Xeon 6975P-C).", "Our DFT code, HSE06 single point with band energies (12 atoms, 75 k-points, bands at 4 k-points): 84 s on 16 vCPUs (AMD EPYC).", "Our DFT code, r²SCAN single point with band energies (12 atoms, 147 k-points, bands at 4 k-points): 6 s on 4 vCPUs (Intel Xeon 6975P-C).", "Our DFT code, r²SCAN DFPT Γ-point phonons, permittivity and Born charges with their ground state (12 atoms, 75 k-points, further k-points of its own for the field's response): 13 s on 16 vCPUs (AMD EPYC).", "pydefect, finite-size charge corrections, 173 runs: 2 to 5 s each on 4 vCPUs, summing to 7.9 min.", "Its runs, timed or not, include those on the perfect crystal, and any on an element, but not those behind its hull of competing phases."]}}